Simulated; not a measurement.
{"formula": "Na2Bi(CO3)(PO4)", "space_group": "P2_1/m", "property": "refractive index and optical absorption", "method": {"name": "r²SCAN by independent particles, moved to HSE06's gap, without excitons, local fields, phonons or spin–orbit coupling", "program": "dft", "known_error": "In our tests on 54 crystals with direct gaps over 1.2 eV, it missed the refractive index measured below the gap by 3% on average, while Abbe numbers were about a quarter too high, and absorption near the edge was often only half the measured."}, "notes": ["If p, d or f levels of Bi form a band edge, spin–orbit coupling mixes them, which can shrink the spread between polarisations.", "The onsets share the error of HSE06's gap. In our tests on 56 compounds of Tl, Pb or Bi, HSE06 without spin–orbit coupling missed the measured gap by 0.5 eV on average, and was usually too wide.", "Coordinates of k are in the reciprocal axes of the conventional cell.", "The remaining notes are on the crystal's structure and ground state.", "With spin–orbit coupling a gap in r²SCAN is usually too narrow, so it needn't be nearer the real one than the gap without."], "caution": "Some of these results are doubtful; see the notes after them.", "structure": {"cell": {"a": 5.303, "b": 6.898, "c": 9.351, "beta": 90.54}, "sites": [["Na", "4f", 0.2607, 0.012, 0.2087], ["Bi", "2e", 0.1958, 0.25, 0.6107], ["C", "2e", 0.2386, 0.25, 0.9035], ["P", "2e", 0.7375, 0.25, 0.3958], ["O", "2e", 0.0241, 0.25, 0.8314], ["O", "2e", 0.2484, 0.25, 0.0361], ["O", "2e", 0.4604, 0.25, 0.3536], ["O", "2e", 0.4392, 0.25, 0.8225], ["O", "2e", 0.7616, 0.25, 0.5636], ["O", "4f", 0.1187, 0.5712, 0.6608]], "relaxed_in": "r²SCAN", "starting_structure": "a calculated one from the Materials Project"}, "values": {"refractive_index_at_long_wavelengths": 1.7, "electronic_permittivity": 2.89, "refractive_index_at_589_nm": 1.73, "refractive_index_at_589_nm_by_polarisation": {"along b": 1.7, "at 30° from a": 1.72, "at 30° from c": 1.77}, "birefringence_at_long_wavelengths": 0.067, "birefringence_at_589_nm": 0.07, "abbe_number": 34, "onset_of_direct_absorption_at_1_per_μm_eV": 5.22, "onset_above_band_gap_eV": 0.17, "onset_of_direct_absorption_at_10_per_μm_eV": 5.44, "direct_absorption_at_589_nm_per_μm": 0, "efficiency_of_an_ideal_solar_cell_0.5_μm_thick_by_direct_absorption_percent": 0.0}, "ground_state": {"method": "r²SCAN", "program": "dft", "energy_above_hull_meV_per_atom": 12, "magnetic_order": "none"}, "notes_on_the_results": {"notes": ["Every transition is moved up by 0.80 eV, which makes the least direct gap 5.22 eV, as in HSE06. The band gap in HSE06 is 5.04 eV, and without phonons nothing is absorbed between the two.", "The transition across r²SCAN's least direct gap, at the zone-boundary point k = (0.5, 0.5, −0.5), is allowed: its Kane energy 2|p|²/m is 1.78 eV, as a mean over polarisations. Several states lie at each end, and the Kane energy is summed over those at one end.", "Some polarisation reaches 1 per μm at 5.22 eV, and at 5.45 eV all of them do, a spread of 0.23 eV. The first polarisation lies at 11° from a and the last at 24° from c, 76° apart.", "Up to 12 eV, the mean ε₂, smoothed by 0.1 eV, has peaks of 2.2 at 6.2 eV, 3.1 at 7.6 eV and 4.1 at 9.1 eV.", "Spin–orbit coupling, which is left out, narrows the least direct gap by 0.78 eV, and may move the onsets by as much.", "The remaining notes are on the crystal's structure and ground state.", "Without spin–orbit coupling, a wide gap in r²SCAN of an oxide of Bi is typically within about 10% of the measured edge of absorption."]}, "run_times": {"this_property": ["HSE06 single point with band energies (24 atoms, 18 k-points, bands at 6 k-points): 27 s on 16 vCPUs (Intel Xeon).", "r²SCAN single point with independent-particle optics (24 atoms, 48 k-points, 24-point k-mesh for the optics, 157 bands, k·p interpolation between the k-points): 39 s on 4 vCPUs (AMD EPYC).", "r²SCAN single point with independent-particle optics (24 atoms, 48 k-points, 1 k-point for the optics, 42 empty bands): 17 s on 4 vCPUs (AMD EPYC).", "Together these used 11 vCPU-minutes."]}}